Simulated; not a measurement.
{"formula": "Y2Cu3AuAl4", "space_group": "P-4m2", "property": "plasma frequency and Fermi velocity", "method": {"name": "r²SCAN", "program": "The DFT code and BoltzTraP2 26.3.1", "known_error": "In our tests on 28 metals, its plasma frequencies missed the measured ones by 13% in the median and were mostly too high, most of all in the magnets Fe and FeSn, at 1.7 and 2.6 times the measured."}, "notes": ["BoltzTraP2 interpolated the bands from 1887 irreducible k-points. The sums over the Fermi surface are at 300 K, without spin–orbit coupling. The plasma frequency is Drude's, unscreened. All electrons are taken to have one mean free path λ, which isn't calculated. Correlations that make electrons heavier are left out."], "values": {"plasma_frequency_eV": 5.57, "rms_fermi_velocity_1e5_m_per_s": 6.95, "resistivity_times_mean_free_path_1e-16_ohm_m2": 11.5, "lowest_plasma_frequency_eV": 4.8, "highest_plasma_frequency_eV": 5.92, "resistivity_times_mean_free_path_along_best_axis_1e-16_ohm_m2": 10.1, "resistivity_times_mean_free_path_along_worst_axis_1e-16_ohm_m2": 16.1}, "structure": {"cell": {"a": 4.155, "c": 10.21}, "sites": [["Y", "2g", 0, 0.5, 0.2547], ["Cu", "1a", 0, 0, 0], ["Cu", "2g", 0, 0.5, 0.6295], ["Au", "1b", 0.5, 0.5, 0], ["Al", "1c", 0.5, 0.5, 0.5], ["Al", "1d", 0, 0, 0.5], ["Al", "2g", 0, 0.5, 0.8619]], "relaxed_in": "r²SCAN", "starting_structure": "a calculated one from the Alexandria database"}, "ground_state": {"method": "r²SCAN", "program": "dft", "energy_above_hull_meV_per_atom": 57, "magnetic_order": "none"}, "notes_on_the_results": {"notes": ["The plasma frequency is 5.92 eV in the ab plane and 4.80 along c, with a root mean square of 5.57. On their own k-mesh, these sums have 0.43 states per eV and atom at the Fermi level.", "The resistivity times λ is 10.1 × 10⁻¹⁶ Ω m² in the ab plane and 16.1 along c, with a harmonic mean of 11.5."]}, "run_times": {"this_property": ["r²SCAN single point with band energies (10 atoms, 256 k-points, bands at 50 k-points): 24 s on 4 vCPUs (AMD EPYC).", "r²SCAN single point with band energies, 9 runs (10 atoms, 256 k-points): from 15 s (bands at 288 k-points) to 34 s (bands at 944 k-points) on 16 vCPUs (AMD EPYC), summing to 3.1 min.", "BoltzTraP2, band interpolation and Boltzmann transport, 5 runs (10 atoms): from 5 s (6 bands, 50 irreducible k-points) to 25 s (7 bands, 1,887 irreducible k-points) on 4 vCPUs (AMD EPYC), summing to 50 s.", "Together these used 55 vCPU-minutes."]}}